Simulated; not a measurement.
{"formula": "HfGeO4", "space_group": "I4_1/a", "property": "relaxed structure and ground state", "method": {"name": "RPBE", "program": "dft", "in_general": "The crystal is relaxed with density functional theory in a plane-wave PAW code, using RPBE, a GGA functional, with spin. DFT starts from a learned potential's guess (PET-MAD or PET-OMat) where that lies near the starting structure, and from the starting structure too where the guess goes far. A few collinear magnetic orders are tried wherever a moment survives, and the relaxation keeps the starting symmetry unless such an order lowers it. All this is at 0 K, for perfectly ordered crystals, without zero-point energy, spin–orbit coupling, a Hubbard U or long-range dispersion forces."}, "structure": {"origin_choice": 2, "cell": {"a": 4.931, "c": 10.76}, "sites": [["Hf", "4a", 0, 0.25, 0.125], ["Ge", "4b", 0, 0.25, 0.625], ["O", "16f", 0.1745, 0.0192, 0.294]], "relaxed_in": "RPBE", "starting_structure": "a measured one from the Crystallography Open Database", "before_relaxation": {"space_group": "I4_1/a", "origin_choice": 2, "cell": {"a": 4.862, "c": 10.497}, "sites": [["Hf", "4a", 0, 0.25, 0.125], ["Ge", "4b", 0, 0.25, 0.625], ["O", "16f", 0.1739, 0.0178, 0.2919]]}}, "values": {"volume_Å3_per_atom": 10.9, "density_g_per_cm3": 8.0, "formation_energy_eV_per_atom": -2.336, "band_gap_eV": 3.96, "least_direct_gap_eV": 3.96, "magnetic_order": "none"}, "measured": ["Measured at an unlisted temperature: a = 4.862 Å and c = 10.497 Å (Ennaciri et al., Journal of the Less Common Metals, 1986; COD 1001684). The relaxed volume is 5.4% larger. In the measured cell, the relaxed fractional coordinates put every atom within 0.03 Å of its measured place."], "notes_on_the_results": {"notes": ["Relaxed HfGeO₄: space group I4_1/a, 12 atoms in the primitive cell, 10.90 Å³ per atom, 8.00 g/cm³", "Neighbours: Hf has 8 O (4 at 2.15 and 4 at 2.31 Å) [HfO₈ triangular dodecahedron]. Ge has 4 O at 1.81 Å [GeO₄ tetrahedron, angles 103 to 122°]. O has 1 Ge at 1.81 Å and 2 Hf at 2.15 and 2.31 Å. The shortest Hf–Ge distance is 3.49 Å, Hf–Hf 3.65 Å and Ge–Ge 3.65 Å.", "Formation energy: −2.336 eV per atom, from hcp Hf (space group P6_3/mmc), Ge (space group Fd-3m) and O₂ molecules.", "Magnetism: no moments survive from a start with parallel spins.", "Band gap (RPBE): 3.96 eV, direct, at Γ."]}, "run_times": {"this_calculation": ["RPBE single point, 2 runs (12 atoms): 6 s (75 k-points, spin-polarised) and 8 s (288 k-points) on 4 vCPUs (AMD EPYC).", "RPBE relaxation (12 atoms, 75 k-points, 6 steps): 9 s on 4 vCPUs (AMD EPYC).", "RPBE single point with band energies, 2 runs (12 atoms, 75 k-points): 5 s (bands at 3 k-points) and 10 s (bands at 80 k-points) on 4 vCPUs (AMD EPYC).", "Together these used 2.5 vCPU-minutes."]}}